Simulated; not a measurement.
{"formula": "Y2PdGa10", "space_group": "I4/mmm", "property": "electric field gradients and quadrupole couplings", "method": {"name": "r²SCAN", "program": "our DFT code", "known_error": "In our tests on 74 crystals, 83 quadrupole couplings of various elements lay typically 10% from the measured ones, and within 25% four times in five, though small ones can be far off."}, "notes": ["The gradients are for atoms at rest. Vzz is the tensor's principal value of largest size. A coupling is the size of eQVzz/h, for the isotope's tabulated quadrupole moment Q (Stone, IAEA, INDC(NDS)-0833, 2021). A site's number counts its element's sites in the structure's order.", "The gradient at Pd is what is left of large parts that cancel. In our repeats of gradients over 0.3 × 10²¹ V/m² that passed our other checks, our DFT code's and VASP's sizes differed by over a quarter at 3 of 36 sites of Pd and 12 of 55 of Pt."], "caution": "Some of these results are doubtful; see the notes after them.", "values": {"sites": {"Y": {"Vzz_1e21_V_per_m2": 2.2, "asymmetry": 0.0}, "Pd": {"Vzz_1e21_V_per_m2": 1.93, "asymmetry": 0.0, "isotope": "105Pd", "quadrupole_coupling_size_MHz": 30.8, "highest_NQR_line_MHz": 9.24}, "Ga1": {"Vzz_1e21_V_per_m2": -4.45, "asymmetry": 0.0, "Vzz_axis": "along c", "isotope": "69Ga", "quadrupole_coupling_size_MHz": 18.4, "highest_NQR_line_MHz": 9.2}, "Ga2": {"Vzz_1e21_V_per_m2": -2.71, "asymmetry": 0.0, "Vzz_axis": "along c (towards a neighbouring Ga)", "isotope": "69Ga", "quadrupole_coupling_size_MHz": 11.2, "highest_NQR_line_MHz": 5.6}, "Ga3": {"Vzz_1e21_V_per_m2": -2.96, "asymmetry": 0.0, "Vzz_axis": "along c (towards a neighbouring Ga)", "isotope": "69Ga", "quadrupole_coupling_size_MHz": 12.2, "highest_NQR_line_MHz": 6.11}, "Ga4": {"Vzz_1e21_V_per_m2": 6.99, "asymmetry": 0.05, "Vzz_axis": "at right angles to c", "isotope": "69Ga", "quadrupole_coupling_size_MHz": 28.9, "highest_NQR_line_MHz": 14.5}}}, "structure": {"cell": {"a": 4.322, "c": 26.14}, "sites": [["Y", "4e", 0, 0, 0.1404], ["Pd", "2a", 0, 0, 0], ["Ga", "4d", 0, 0.5, 0.25], ["Ga", "4e", 0, 0, 0.3034], ["Ga", "4e", 0, 0, 0.3945], ["Ga", "8g", 0, 0.5, 0.0516]], "relaxed_in": "r²SCAN", "starting_structure": "a guess, made by putting other elements into another crystal's structure, and relaxing or resizing it with learned potentials"}, "ground_state": {"method": "r²SCAN", "program": "our DFT code", "energy_above_hull_meV_per_atom": 35, "magnetic_order": "none"}, "notes_on_the_results": {"notes": ["By Löwdin's projections, Ga1's p orbital along the axis of Vzz holds 0.77 electrons, and the two across it 0.62 each on average; Ga3's p orbital along the axis of Vzz holds 0.80 electrons, and the two across it 0.79 each on average; Ga4's p orbital along the axis of Vzz holds 0.57 electrons, and the two across it 0.77 each on average. These counts move charge from anions to cations, so they compare only between sites with like neighbours, and to about 0.03 electron. In our tests an imbalance of under 0.2 electron followed the gradient poorly.", "At Y and Pd, a coarser mesh of k-points may change the gradient by up to a quarter, or by 0.04 × 10²¹ V/m² where it is small."]}, "run_times": {"this_property": ["Our DFT code, r²SCAN single point with electric field gradients (13 atoms, 1,125 k-points): 14 s on 16 vCPUs (AMD EPYC).", "Our DFT code, r²SCAN single point with electric field gradients (13 atoms, 400 k-points): 22 s on 4 vCPUs (AMD EPYC).", "Our DFT code, r²SCAN single point (13 atoms, 400 k-points): 32 s on 4 vCPUs (AMD EPYC).", "Together these used 7.3 vCPU-minutes."]}}